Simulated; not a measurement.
{"formula": "Sc2Te3", "space_group": "R-3c", "property": "band gap under pressure", "method": {"name": "r²SCAN+rVV10, from cells of slightly less and more volume with the shape and atoms relaxed, at 0 K", "program": "dft", "known_error": "In our tests of r²SCAN on nine mostly stiff crystals without moments, the gap's dE/d ln V was on average 1.0 eV from the measured one and its dE/dP 7 meV per GPa, though a soft crystal's error per GPa can be many times that."}, "notes": ["The slopes leave out spin–orbit coupling, which can change them.", "The remaining notes are on the crystal's structure and ground state.", "Without spin–orbit coupling, a narrow gap in r²SCAN+rVV10 of a compound of Sb, Te, Hg or Tl can be too wide as well as too narrow.", "With spin–orbit coupling a gap in r²SCAN+rVV10 is usually too narrow, so it needn't be nearer the real one than the gap without."], "values": {"gap_slope_with_pressure_meV_per_GPa": -58.1, "gap_slope_with_log_volume_eV": 3.12, "least_direct_gap_slope_with_log_volume_eV": 2.72, "hydrostatic_bulk_modulus_GPa": 53.7}, "structure": {"cell": {"a": 7.229, "c": 19.929}, "sites": [["Sc", "12c", 0, 0, 0.1605], ["Te", "18e", 0.3217, 0, 0.25]], "relaxed_in": "r²SCAN+rVV10", "starting_structure": "a calculated one from the Alexandria database"}, "ground_state": {"method": "r²SCAN+rVV10", "program": "dft", "energy_above_hull_meV_per_atom": 37, "band_gap_eV": 0.6, "band_gap_with_spin_orbit_eV": 0.34, "magnetic_order": "none"}, "notes_on_the_results": {"notes": ["With 2% less and more volume (steps of 0.02 in ln V), and the shape and atoms relaxed, the pressure changes by +1.12 and −1.03 GPa, which is a bulk modulus of 53.7 GPa. Each 1% of volume changes a by 0.37% and c by 0.26%.", "The r²SCAN+rVV10 gap changes by −64 meV when squeezed and by +60 meV when stretched, so dE/d ln V is 3.12 eV and dE/dP is −58.1 meV per GPa.", "The least direct gap changes by −56 meV when squeezed and by +53 meV when stretched, so its dE/d ln V is 2.72 eV and its dE/dP is −50.6 meV per GPa.", "The remaining notes are on the crystal's structure and ground state.", "The crystal lies 37 meV per atom above another structure of this formula, a measured one (COD 9008008) in space group Fddd."]}, "run_times": {"this_property": ["r²SCAN+rVV10 relaxation in a fixed cell, 5 runs (10 atoms, 5×5×5 k-mesh): from 7 s (2 steps) to 15 s (4 steps) on 16 vCPUs (Intel Xeon), summing to 56 s.", "r²SCAN+rVV10 single point with band energies, 3 runs (10 atoms, 108 k-points, bands at 14 k-points): 16 to 17 s each on 4 vCPUs (Intel Xeon), summing to 49 s.", "Together these used 18 vCPU-minutes."]}}